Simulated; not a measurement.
{"formula": "Sr3Ac2UP6", "space_group": "C2/m", "property": "relaxed structure and formation energy", "method": {"name": "r²SCAN+rVV10", "program": "dft", "known_error": "On compounds of Pa to Cm in our tests, with or without rVV10, it missed over 50 measured formation enthalpies by 0.07 to 0.08 eV per atom and 147 volumes by 2.2% on average."}, "notes": ["A learned potential took the relaxation's first steps, and DFT finished it. No distortion of lower symmetry was looked for, except any that an order of spins or orbitals brings, so the crystal may be unstable against one.", "The values with spin–orbit coupling rest on a further run, with no atom moved. All the others leave it out. With Pa to Cm we haven't tested the coupling's effect on the formation energy against measurement, and it can differ much between functionals and between programs.", "The hull is built from a list of measured and predicted phases of these elements, in the same method. Most of those were relaxed by a learned potential and then loosely by DFT, which in a few left the potential's cell as it was.", "In our tests the cohesive energies of Th to Cm missed by up to 1 eV per atom.", "A label such as Sr1 counts that element's sites, in the structure's order.", "Our list of phases has no other structure of this formula, so none was compared.", "Actinium and uranium have no stable isotopes, so this crystal is radioactive.", "With spin–orbit coupling a gap in r²SCAN+rVV10 is usually too narrow, so it needn't be nearer the real one than the gap without."], "caution": "Some of these results are doubtful; see the notes after them.", "structure": {"cell": {"a": 7.491, "b": 12.955, "c": 7.444, "beta": 109.82}, "sites": [["Sr", "2a", 0, 0, 0], ["Sr", "4g", 0, 0.3307, 0], ["Ac", "4h", 0, 0.1664, 0.5], ["U", "2d", 0, 0.5, 0.5], ["P", "4i", 0.2789, 0, 0.7219], ["P", "8j", 0.2252, 0.3504, 0.7271]], "relaxed_in": "r²SCAN+rVV10", "before_relaxation": {"source": "a calculated one from the Alexandria database", "space_group": "C2/m", "cell": {"a": 7.516, "b": 13.004, "c": 7.472, "beta": 109.83}, "sites": [["Sr", "2a", 0, 0, 0], ["Sr", "4g", 0, 0.3311, 0], ["Ac", "4h", 0, 0.1665, 0.5], ["U", "2d", 0, 0.5, 0.5], ["P", "4i", 0.2777, 0, 0.7205], ["P", "8j", 0.2247, 0.3502, 0.7255]]}}, "values": {"formation_energy_eV_per_atom": -1.396, "energy_above_hull_meV_per_atom": 54, "cohesive_energy_eV_per_atom": 4.8, "band_gap_eV": 0.73, "gap_is_direct": true, "least_direct_gap_eV": 0.73, "density_g_per_cm3": 5.57, "volume_Å3_per_atom": 28.32, "magnetic_order": "none", "formation_energy_with_spin_orbit_eV_per_atom": -1.413, "band_gap_with_spin_orbit_eV": 0.62, "least_direct_gap_with_spin_orbit_eV": 0.65, "dimensions_of_bonding": 3, "is_polar": false, "nearest_neighbours_Å": {"U–P": 2.71, "Sr–P": 3.05, "Ac–P": 3.07}, "neighbours": {"Sr1": "6 P (4 at 3.05 and 2 at 3.40 Å) [SrP₆ octahedron, uneven bonds, angles 79 to 101°]", "Sr2": "6 P (2 at 3.06, 2 at 3.09 and 2 at 3.32 Å) [SrP₆ octahedron, angles 78 to 96°]", "Ac": "6 P (4 at 3.07 and 2 at 3.08 Å) [AcP₆ octahedron, angles 78 to 97°]", "U": "6 P (2 at 2.71 and 4 at 2.74 Å) [UP₆ octahedron]", "P1": "1 U at 2.71 Å, 2 Ac at 3.07 Å and 3 Sr (2 at 3.09 and 1 at 3.40 Å)", "P2": "1 U at 2.74 Å, 3 Sr (1 at 3.05, 1 at 3.06 and 1 at 3.32 Å) and 2 Ac at 3.07 and 3.08 Å"}, "lowest_mixture_of_other_formulas": [{"formula": "Sr2UP3", "space_group": "C2/m", "share_of_atoms": 0.5, "formation_energy_eV_per_atom": -1.316, "structure_is_from": "Alexandria"}, {"formula": "AcP", "space_group": "Fm-3m", "share_of_atoms": 0.333, "formation_energy_eV_per_atom": -1.746, "structure_is_by_analogy": true}, {"formula": "SrP", "space_group": "P-62m", "share_of_atoms": 0.167, "formation_energy_eV_per_atom": -1.258, "structure_is_from": "the Materials Project"}], "energy_above_that_mixture_meV_per_atom": 54}, "notes_on_the_results": {"notes": ["Through its 6 P, each Sr shares edges with 6 Sr, 4 Ac and 2 U, and corners with 4 Ac and 2 U. Through its 6 P, Ac shares edges with 6 Sr, 3 Ac and 3 U, and corners with 6 Sr. Through its 6 P, U shares edges with 6 Sr and 6 Ac, and corners with 6 Sr.", "The formation energy is relative to fcc Sr (ferromagnetic in r²SCAN+rVV10, unlike the real metal; the moments lower that metal by about 8 meV per Sr atom), fcc Ac, α-U and black P (measured enthalpies usually start from red P or else from white P, which lies higher).", "No moments survive from a start with parallel spins.", "The band gap is direct, at the zone-boundary point k = (0, 1, 0.5). Here k is in the reciprocal axes of the conventional cell.", "Spin–orbit coupling changes the gap by at most a third, and on average narrows the direct gaps by under a third of the least one, so the bands are taken not to be inverted by it.", "At its size, the gap in r²SCAN+rVV10 is typically 20 to 40% too narrow, by our tests, and can be under half the real one."]}, "run_times": {"relaxation_and_ground_state": ["The learned potential PET-OMat, first guess at the structure, which DFT may not use (12 atoms): 6 s on 4 vCPUs (AMD EPYC).", "r²SCAN+rVV10 single point, 2 runs (12 atoms): 61 s (36 k-points) and 3.5 min (3×3×3 k-mesh, spin-polarised) on 4 vCPUs (Intel Xeon).", "r²SCAN+rVV10 single point, 2 runs (12 atoms): 39 s (5×5×5 k-mesh) and 56 s (192 k-points) on 16 vCPUs (Intel Xeon).", "r²SCAN+rVV10 relaxation (12 atoms, 4×4×4 k-mesh, 5 steps): 91 s on 16 vCPUs (Intel Xeon).", "r²SCAN+rVV10 single point with band energies, 2 runs (12 atoms, 80 k-points): 31 s (bands at 69 k-points) and 68 s (bands at 138 k-points) on 16 vCPUs (Intel Xeon).", "r²SCAN+rVV10+SOC single point with band energies, 2 runs (12 atoms, 36 k-points): 2.3 min (bands at 11 k-points) and 8.3 min (with a search for the band edges over many further k-points) on 16 vCPUs (Intel Xeon).", "Together these used 4.4 vCPU-hours."]}}